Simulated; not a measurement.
{"material": "amorphous SiO₂/largely crystalline HfO₂ with an oxide layer of 50% Ce and 50% Nb", "family": "dipole layers between amorphous silica and largely crystalline hafnia", "design": {"dopant": "Nb", "codopant": "Ce", "share": 50}, "added_cations_1e14_per_cm2": {"Ce": 3.63, "Nb": 3.63}, "method": "Learned potentials made this structure. NEP89 quenched the two films, and PET-MAD relaxed them, and then, with every mass set to 25 u, melted the middle of the stack at 5000 K, held it at 3200 K for 4.5 ps, cooled it to 1400 K in 9 ps and then to 100 K, and relaxed it. r²SCAN at 500 eV (PAW, Γ point, dipole correction) then relaxed it for up to 12 steps, towards 0.12 eV/Å. Atoms tagged 0 stayed where the potentials put them, and those tagged 2 moved as one body. The undoped stacks' and crystalline oxides' values were calculated beforehand in the DFT code, with the same PAW files. A threshold shift is the vacuum step of a blank, which is the same stack with a layer of HfO₂, less this stack's.", "check_against_measurements": "This method missed its check: for six elements, differences between mean shifts were 0.32 V off, where 0.25 was allowed and predicting no change gives 0.44. That supports a large change's direction, and not its size. The other quantities are unchecked. No measured shift was compared for Ce. No measured shift was compared for Nb.", "limits": "There is no silicon channel, gate metal or fixed charge, and the layer was put at the interface by hand. The potentials have no explicit long-range electrostatics. PET-MAD's energies favour large dipoles more than r²SCAN's do, so it probably exaggerates differences between layers. The slab's free faces can set its gap. The melt's height is fixed by an assumed volume for each oxide, which the added thickness mostly repeats.", "note": "This is one small glass. Its step scatters from glass to glass by 0.6 to 1.2 V, depending on the layer, so only the mean of many is a prediction. A state's shares are as the DFT code divides it among the atoms, and another division would give other shares.", "zero_of_the_shifts": "The blank only adds HfO₂ to HfO₂, which should shift nothing, yet its vacuum step lies 0.26 ± 0.05 V from that of the stack with no layer, for an unknown cause. So the zero of these shifts is unsure by about that much, and those from the blank were mostly more negative than the measured ones.", "threshold_shift_of_all_cells_V": {"mean": -0.477, "standard_error": 0.052, "cells": 123, "mean_from_the_stack_with_no_layer": -0.204}, "r2SCAN": {"vacuum_step_hafnia_less_silica_eV": -1.271, "slab_gap_eV": 1.52, "highest_filled_state_shares": {"O": 0.95, "Si": 0.0, "Hf": 0.05, "Nb": 0.0, "Ce": 0.0}, "lowest_empty_state_shares": {"O": 0.04, "Si": 0.0, "Hf": 0.0, "Nb": 0.0, "Ce": 0.96}, "threshold_shift_V": -0.019, "largest_force_left_eV_per_angstrom": 0.113, "dopants": {"Ce": {"effective_coordination_number": 5.4, "oxygen_bond_angstrom": 2.251, "share_of_its_oxygens_on_Si": 0.2, "share_of_its_oxygens_on_Hf": 0.7}, "Nb": {"effective_coordination_number": 4.61, "oxygen_bond_angstrom": 1.91, "share_of_its_oxygens_on_Si": 0.21, "share_of_its_oxygens_on_Hf": 0.79}}, "Si_O_Si_bridges": 42, "oxygens_on_one_Si": 12, "O_O_bonds": 0}, "structure_from_the_learned_potentials": {"cell_angstrom": [10.5, 10.5, 29.0], "elements": "O O O Si O Si Si Si Si O O O Si O O Si O O Si O Si O O Si O Si O Si O Si O O O O O Si O O Si O Si O O O O O O Si O O O O O O O Si O Si Si Si Si O Si O O O O O Si O O O O Hf O Hf Hf O O O O O O O O O Hf Hf O O O Hf O Hf O O O O Hf O Hf O O O Hf O Hf Hf O O O O Hf Hf Hf O Hf Hf O Hf O O O Hf Hf Hf O O O Hf O Hf O O O O O O O O Hf O O O O Nb O O O O O Ce Ce Nb O O O O O O Ce O O O Nb Ce O Nb O O", "tags": "10100111100101111100001100001000111111010101001000010001111010110101010022122122122221112121112222212211211121221221111211112212122111212111122211111111111111111111111111", "positions_angstrom": [[2.678, 5.232, 10.135], [8.64, 5.703, 7.306], [2.289, 9.822, 8.88], [5.654, 4.928, 6.496], [6.681, 10.021, 8.605], [5.888, 0.924, 8.942], [6.116, 0.316, 16.236], [2.746, 6.481, 11.175], [1.559, 4.782, 9.024], [6.353, 4.644, 7.942], [8.553, 8.902, 7.187], [1.867, 3.798, 13.476], [1.719, 0.686, 8.287], [7.64, 1.528, 12.707], [7.094, 6.104, 11.348], [10.128, 0.71, 10.236], [4.428, 0.732, 9.732], [0.217, 10.382, 11.534], [2.967, 1.622, 5.717], [2.766, 3.223, 5.406], [8.082, 9.222, 8.685], [2.188, 3.916, 7.775], [7.911, 7.792, 9.392], [1.259, 0.545, 12.637], [8.873, 7.211, 5.158], [7.969, 4.474, 8.152], [9.904, 9.843, 5.146], [2.728, 4.519, 6.36], [9.707, 4.17, 12.123], [0.227, 0.651, 5.687], [0.451, 7.987, 6.528], [4.494, 1.259, 5.224], [9.355, 2.062, 10.645], [9.192, 10.173, 9.438], [8.437, 4.378, 9.685], [2.94, 8.392, 9.059], [0.971, 1.34, 9.54], [6.451, 8.588, 11.337], [8.563, 2.838, 5.764], [2.557, 1.106, 11.841], [8.208, 5.837, 5.735], [6.719, 1.738, 10.085], [2.876, 1.287, 7.312], [5.143, 1.287, 12.184], [8.455, 3.114, 7.378], [5.592, 3.574, 5.63], [6.856, 1.796, 15.861], [9.53, 8.482, 5.974], [0.432, 0.506, 7.303], [6.58, 5.996, 5.687], [1.726, 0.815, 5.025], [2.147, 7.746, 10.335], [4.114, 5.325, 6.621], [0.811, 6.047, 8.314], [7.326, 1.817, 5.349], [7.676, 7.521, 10.978], [4.012, 9.478, 11.721], [4.011, 0.562, 11.335], [4.901, 8.315, 11.032], [1.43, 6.865, 7.062], [6.488, 2.074, 11.703], [1.761, 5.754, 5.911], [9.587, 3.659, 10.57], [0.482, 3.95, 9.842], [8.563, 4.352, 5.079], [4.329, 6.843, 11.545], [5.712, 1.647, 7.463], [4.517, 8.346, 9.439], [5.797, 2.002, 5.892], [9.104, 7.822, 11.664], [2.737, 7.598, 7.692], [9.898, 2.016, 5.383], [8.211, 3.062, 22.161], [9.684, 10.061, 23.546], [6.937, 1.331, 20.363], [9.686, 3.061, 23.546], [1.847, 8.311, 22.443], [1.175, 7.402, 15.104], [0.48, 4.809, 23.914], [2.96, 6.561, 22.158], [9.684, 4.611, 19.894], [5.681, 6.563, 21.964], [8.539, 1.313, 23.974], [3.288, 4.811, 23.972], [8.209, 6.564, 22.162], [1.719, 4.894, 20.226], [2.668, 4.722, 18.23], [10.278, 6.44, 16.244], [0.48, 8.312, 23.917], [9.362, 0.528, 16.239], [5.68, 10.062, 21.965], [5.334, 6.888, 19.928], [1.548, 8.171, 20.239], [0.41, 6.512, 19.817], [0.434, 3.061, 21.958], [5.728, 1.311, 23.921], [2.962, 3.062, 22.158], [8.54, 8.314, 23.975], [4.434, 3.06, 23.548], [7.246, 4.473, 14.287], [7.097, 1.313, 22.45], [3.287, 1.312, 23.971], [9.124, 8.092, 16.541], [3.984, 6.32, 18.625], [7.099, 4.812, 22.448], [0.274, 1.592, 13.433], [8.053, 5.006, 18.851], [7.847, 8.248, 18.113], [0.431, 10.06, 21.959], [6.614, 4.828, 20.345], [0.432, 6.562, 21.959], [8.54, 4.814, 23.974], [5.936, 10.212, 19.799], [7.095, 8.313, 22.451], [1.849, 4.81, 22.443], [9.059, 9.484, 13.894], [2.49, 5.626, 14.401], [0.547, 2.989, 19.799], [1.66, 1.318, 20.317], [4.431, 10.061, 23.549], [9.105, 6.901, 18.98], [3.708, 7.549, 14.999], [4.439, 8.708, 19.976], [8.479, 0.941, 14.397], [1.848, 1.312, 22.442], [9.685, 6.562, 23.546], [0.403, 4.913, 15.059], [5.729, 4.811, 23.918], [6.663, 7.944, 16.389], [4.432, 6.56, 23.548], [5.683, 3.061, 21.964], [6.067, 5.316, 12.88], [6.929, 8.353, 20.166], [9.092, 9.664, 18.863], [3.287, 8.311, 23.97], [1.598, 9.835, 13.651], [0.479, 1.312, 23.914], [4.447, 0.935, 19.456], [1.857, 6.436, 12.522], [9.63, 1.942, 18.881], [5.74, 2.943, 19.746], [2.959, 10.062, 22.159], [8.208, 10.062, 22.162], [5.727, 8.311, 23.924], [6.561, 7.199, 13.874], [10.019, 0.422, 17.905], [6.612, 6.538, 18.399], [3.397, 8.719, 17.488], [1.427, 3.216, 18.084], [6.988, 10.063, 15.045], [4.557, 0.225, 15.925], [2.653, 9.973, 19.414], [4.87, 6.599, 16.481], [7.36, 3.762, 15.973], [5.811, 4.614, 16.394], [8.654, 5.017, 16.826], [7.092, 3.318, 18.262], [9.142, 2.848, 14.928], [9.201, 6.899, 14.348], [1.316, 10.388, 17.615], [2.77, 9.376, 15.745], [3.046, 5.185, 16.299], [4.128, 3.667, 19.038], [4.317, 5.243, 13.804], [7.79, 8.153, 14.81], [0.111, 8.088, 13.065], [6.542, 10.194, 17.754], [0.062, 3.57, 13.728], [0.987, 6.185, 17.896], [6.19, 3.629, 11.872]]}, "structure_after_r2SCAN": {"cell_angstrom": [10.5, 10.5, 29.0], "elements": "O O O Si O Si Si Si Si O O O Si O O Si O O Si O Si O O Si O Si O Si O Si O O O O O Si O O Si O Si O O O O O O Si O O O O O O O Si O Si Si Si Si O Si O O O O O Si O O O O Hf O Hf Hf O O O O O O O O O Hf Hf O O O Hf O Hf O O O O Hf O Hf O O O Hf O Hf Hf O O O O Hf Hf Hf O Hf Hf O Hf O O O Hf Hf Hf O O O Hf O Hf O O O O O O O O Hf O O O O Nb O O O O O Ce Ce Nb O O O O O O Ce O O O Nb Ce O Nb O O", "tags": "10100111100101111100001100001000111111010101001000010001111010110101010022122122122221112121112222212211211121221221111211112212122111212111122211111111111111111111111111", "positions_angstrom": [[2.69, 5.229, 10.117], [8.64, 5.703, 7.306], [2.285, 9.824, 8.884], [5.654, 4.928, 6.496], [6.681, 10.021, 8.605], [5.89, 0.919, 8.93], [6.132, 0.322, 16.184], [2.758, 6.477, 11.15], [1.56, 4.78, 9.016], [6.353, 4.644, 7.942], [8.553, 8.902, 7.187], [1.889, 3.74, 13.468], [1.719, 0.686, 8.287], [7.649, 1.513, 12.675], [7.088, 6.087, 11.291], [10.126, 0.711, 10.221], [4.433, 0.723, 9.718], [0.226, 10.372, 11.506], [2.967, 1.622, 5.717], [2.766, 3.223, 5.406], [8.082, 9.222, 8.685], [2.188, 3.916, 7.775], [7.917, 7.786, 9.373], [1.267, 0.533, 12.6], [8.873, 7.211, 5.158], [7.969, 4.474, 8.152], [9.904, 9.843, 5.146], [2.728, 4.519, 6.36], [9.721, 4.177, 12.109], [0.227, 0.651, 5.687], [0.451, 7.987, 6.528], [4.494, 1.259, 5.224], [9.359, 2.062, 10.642], [9.189, 10.174, 9.433], [8.441, 4.374, 9.681], [2.945, 8.398, 9.051], [0.97, 1.348, 9.532], [6.466, 8.578, 11.324], [8.563, 2.838, 5.764], [2.566, 1.103, 11.817], [8.208, 5.837, 5.735], [6.729, 1.727, 10.067], [2.876, 1.287, 7.312], [5.15, 1.285, 12.168], [8.455, 3.114, 7.378], [5.592, 3.574, 5.63], [6.874, 1.796, 15.823], [9.53, 8.482, 5.974], [0.432, 0.506, 7.303], [6.58, 5.996, 5.687], [1.726, 0.815, 5.025], [2.155, 7.748, 10.33], [4.114, 5.325, 6.621], [0.811, 6.047, 8.314], [7.326, 1.817, 5.349], [7.681, 7.504, 10.951], [4.035, 9.48, 11.712], [4.022, 0.56, 11.315], [4.914, 8.314, 11.016], [1.43, 6.865, 7.062], [6.495, 2.058, 11.675], [1.761, 5.754, 5.911], [9.594, 3.659, 10.56], [0.49, 3.943, 9.832], [8.563, 4.352, 5.079], [4.335, 6.844, 11.525], [5.712, 1.647, 7.463], [4.521, 8.353, 9.428], [5.797, 2.002, 5.892], [9.111, 7.792, 11.639], [2.737, 7.598, 7.692], [9.898, 2.016, 5.383], [8.211, 3.064, 22.085], [9.684, 10.063, 23.47], [6.942, 1.327, 20.284], [9.686, 3.063, 23.47], [1.847, 8.312, 22.367], [1.186, 7.401, 15.07], [0.48, 4.811, 23.838], [2.96, 6.562, 22.082], [9.702, 4.62, 19.819], [5.681, 6.564, 21.888], [8.539, 1.314, 23.898], [3.288, 4.813, 23.896], [8.209, 6.566, 22.086], [1.742, 4.883, 20.149], [2.695, 4.693, 18.172], [10.293, 6.43, 16.208], [0.48, 8.313, 23.841], [9.386, 0.492, 16.186], [5.68, 10.063, 21.889], [5.372, 6.875, 19.86], [1.568, 8.17, 20.157], [0.43, 6.503, 19.744], [0.434, 3.062, 21.882], [5.728, 1.312, 23.845], [2.962, 3.063, 22.082], [8.54, 8.315, 23.899], [4.434, 3.062, 23.472], [7.281, 4.467, 14.226], [7.097, 1.314, 22.374], [3.287, 1.314, 23.895], [9.129, 8.083, 16.463], [4.022, 6.279, 18.578], [7.099, 4.814, 22.372], [0.286, 1.578, 13.396], [8.077, 5.024, 18.777], [7.863, 8.26, 18.039], [0.431, 10.062, 21.883], [6.624, 4.84, 20.262], [0.432, 6.563, 21.883], [8.54, 4.816, 23.898], [5.954, 10.204, 19.734], [7.095, 8.314, 22.375], [1.849, 4.811, 22.367], [9.079, 9.473, 13.843], [2.521, 5.58, 14.354], [0.55, 2.98, 19.72], [1.663, 1.303, 20.223], [4.431, 10.062, 23.473], [9.139, 6.91, 18.894], [3.71, 7.51, 14.909], [4.462, 8.688, 19.902], [8.506, 0.922, 14.343], [1.848, 1.313, 22.366], [9.685, 6.563, 23.47], [0.414, 4.928, 14.996], [5.729, 4.812, 23.842], [6.667, 7.961, 16.326], [4.432, 6.562, 23.472], [5.683, 3.062, 21.888], [6.09, 5.287, 12.832], [6.952, 8.357, 20.092], [9.133, 9.658, 18.788], [3.287, 8.313, 23.894], [1.621, 9.824, 13.61], [0.479, 1.314, 23.838], [4.45, 0.898, 19.372], [1.862, 6.411, 12.491], [9.64, 1.934, 18.8], [5.78, 2.951, 19.666], [2.959, 10.063, 22.083], [8.208, 10.064, 22.086], [5.727, 8.313, 23.848], [6.591, 7.182, 13.827], [10.068, 0.41, 17.843], [6.639, 6.55, 18.321], [3.497, 8.645, 17.37], [1.427, 3.209, 18.001], [7.001, 10.067, 14.985], [4.571, 0.24, 15.89], [2.694, 9.954, 19.339], [4.875, 6.61, 16.439], [7.385, 3.754, 15.916], [5.844, 4.624, 16.325], [8.681, 5.024, 16.767], [7.128, 3.329, 18.193], [9.171, 2.833, 14.903], [9.22, 6.884, 14.298], [1.363, 10.325, 17.537], [2.796, 9.351, 15.664], [3.084, 5.173, 16.245], [4.163, 3.615, 18.926], [4.33, 5.192, 13.732], [7.804, 8.153, 14.76], [0.129, 8.05, 13.043], [6.577, 10.197, 17.688], [0.078, 3.556, 13.702], [1.023, 6.171, 17.834], [6.204, 3.612, 11.826]]}, "run_times": ["melt and quench of 2 cells with the learned potential PET-MAD, 64 runs (170 atoms): 2,594 to 6,460 s each on 4 vCPUs (AMD EPYC, Intel Xeon).", "r²SCAN relaxation, 128 runs (170 atoms): 470 to 13,228 s each on 16 vCPUs (AMD EPYC, Intel Xeon).", "HSE06 single point, 4 runs (170 atoms): 803 to 1,091 s each on 16 vCPUs (AMD EPYC)."]}